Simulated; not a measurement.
{"material": "amorphous WO₃", "defect": "Nb in place of W", "method": "These results are calculated by density functional theory, in the hybrid HSE06 unless a key names another functional. The film is modelled by 6 periodic cells, with no surface, which were chosen from 7 for a low energy and a wide gap. First the learned potential PET-MAD-S 1.6 quenched them from the melt at about 70 K/ps, with springs to keep hot anions from pairing. r²SCAN then aged each by keeping whichever of over 100 local disturbances lowered it, and r²SCAN+rVV10 relaxed it to zero stress. Plain r²SCAN then relaxed its atoms once more. Each site is a random W atom of a cell. The film only relaxes about the defect, and isn't melted or annealed with it, so an impurity that was there during growth may be bonded otherwise. Our plane-wave PAW DFT code relaxed each charge at fixed volume and spin, first in r²SCAN (500 eV) from distorted starts and from the neighbouring charges' structures, and then in HSE06 (450 eV) from the best of those, at Γ. Spin–orbit coupling and zero-point motion are left out. Charged cells have Kumagai and Oba's correction, and vertical levels that of Gake et al., both in our own code, with the film's dielectric constants from perturbation theory in r²SCAN, at Γ in one to three of its cells.", "known_error": "In our tests, mostly on vacancies, H and main-group guests in oxides and nitrides, a site's thermodynamic level in HSE06 moved by 0.05 eV in VASP at the same structures (root mean square), by 0.2 in a cell four times as large, and by 0.2 with 60% more starts, which moved a mean of six sites by 0.1. Most hardly moved, and a few by 1 eV or more. Those starts moved HSE06's vertical levels by 0.4 eV, and formation energies in both HSE06 and r²SCAN by 0.2, apart from two sites in Si₃N₄. Where we compared them, HSE06's gaps of such cells lay from about 1.5 eV under measured ones (SiO₂ and AlN) to about 1 over (Nb₂O₅), so whether a level near an edge is in a real film's gap isn't settled.", "check_against_measurements": "In HSE06, eleven vertical levels in amorphous oxides were 0.9 eV from measured absorption, photoemission and detrapping energies (root mean square), which misses our bar of 0.6, though an absorption also has the attraction that these leave out. The error in a change was 1.2 eV, against 2.1 for predicting none. HSE06's thermodynamic levels in two silicate glasses failed against redox potentials in melts: under 80% of pairs were in order, and changes were worse than predicting none. A melt compensates each charge and these cells don't, and the errors follow the defect's charge, by about 1 eV for each unit.", "warnings": [], "definitions": "A level is the Fermi level at which two relaxed charges are equal in energy, whatever barrier lies between them. A vertical level keeps the atoms of its first charge, and has no attraction between electron and hole. Each method's edges are its own highest filled and lowest empty levels of the same cell with nothing added. They can be tail states, and they and the film's own traps can lie on the miscoordinated atoms that a fast quench leaves. U is the level at which a charge gains an electron less that at which it loses one. It is given only at sites where every carrier is on or beside the defect, and the spin on the Nb changes in both steps with no bond between anions made or broken, so its mean needn't be the difference of the mean levels. A carrier counts as spread if under about half of it lies in a sphere of 15 atoms' volume. So small a cell can't hold a shallow, hydrogen-like state. A state with no unpaired electron is spin-restricted. Each method has its own state of each charge, which is the lowest that it found, except that one with a spread carrier has to be 0.7 eV lower to count, and one with a carrier trapped elsewhere 0.5 eV. Charges that weren't tried can be lower, as the film itself can trap further carriers. A bond is any contact within 0.45 Å of the covalent radii's sum that no third atom bridges at over 80°. Formation energies have the Fermi level at the method's own valence edge, and exchange atoms with bcc Nb and bcc W. They leave out what the glass itself gained, where undoing the defect shows a gain. If the Nb held all the change, its formal valence would be the charge plus 6. An atom's spin or share is that in its Voronoi cell.", "charges_tried": ["0", "−1", "−2", "−3"], "site": "5 of 6", "place_angstrom": [7.07, 0.12, 9.47], "bonds_of_the_W_that_was_there_in_r2scan": "O at 1.69, O at 1.76, O at 1.94, O at 1.95, O at 2.11 Å", "the_host_cells_atoms_by_number_of_bonds_in_r2scan": {"O": {"1": 19, "2": 59, "3": 2, "4": 1}, "W": {"4": 2, "5": 11, "6": 14}}, "structure_before_relaxing_made_from_the_r2scan_host": {"lattice_angstrom": [[13.374, -1.443, -0.63], [-1.447, 11.248, -0.849], [-0.595, -0.816, 14.211]], "positions_angstrom": {"O1": [7.93, -0.95, 10.58], "O2": [1.66, 8.28, 4.82], "O3": [2.89, 4.2, 7.18], "O4": [11.06, 7.32, 10.98], "O5": [3.67, 4.47, -1.03], "O6": [5.8, 1.0, 13.65], "O7": [8.21, 0.71, 8.37], "O8": [-0.3, 8.32, -0.33], "O9": [2.09, 5.77, 5.51], "O10": [-0.54, 13.14, 4.36], "O11": [12.19, 4.43, -0.32], "O12": [3.42, 1.21, 6.12], "O13": [3.46, 5.69, 9.43], "O14": [5.84, 3.75, 13.63], "O15": [7.84, 7.04, 8.69], "O16": [6.9, 5.35, 4.56], "O17": [5.08, 8.54, 5.08], "O18": [1.64, 6.69, -0.65], "O19": [-0.4, 6.8, 5.9], "O20": [3.27, 6.13, 12.15], "O21": [5.88, 5.68, 10.24], "O22": [7.92, 1.1, 1.67], "O23": [0.51, 3.39, 12.7], "O24": [0.62, 9.84, 10.34], "O25": [-3.66, 6.85, 10.05], "O26": [6.2, 7.37, 2.68], "O27": [7.21, 4.53, 8.21], "O28": [2.78, 0.08, 9.19], "O29": [3.03, 1.44, 2.77], "O30": [1.18, 8.39, 12.4], "O31": [1.45, 4.8, 10.67], "O32": [3.33, 8.43, 0.15], "O33": [3.04, 2.9, 9.39], "O34": [4.44, 5.93, 4.45], "O35": [-1.07, 6.34, 11.54], "O36": [5.82, 9.74, 0.2], "O37": [1.35, 10.52, 0.43], "O38": [5.23, 7.59, 11.85], "O39": [3.17, 3.33, 4.43], "O40": [10.3, -0.29, 13.79], "O41": [6.89, 9.04, 7.17], "O42": [3.28, 7.71, 6.97], "O43": [6.28, 10.46, 12.46], "O44": [9.88, 5.69, 12.91], "O45": [1.31, 8.28, 1.88], "O46": [0.8, 8.83, 7.28], "O47": [7.24, 1.49, 10.84], "O48": [0.71, 10.76, 3.5], "O49": [3.08, -0.27, 13.44], "O50": [-1.12, 8.32, 9.1], "O51": [8.71, 9.03, 11.07], "O52": [9.65, 8.48, 6.99], "O53": [9.69, 0.83, 11.44], "O54": [10.35, 3.34, 11.51], "O55": [5.14, 7.86, 8.94], "O56": [5.92, 6.74, 6.68], "O57": [3.69, 9.47, 12.51], "O58": [5.3, 1.23, 9.15], "O59": [9.88, 8.29, 13.41], "O60": [4.44, -0.23, 11.14], "O61": [8.25, 2.56, 13.21], "O62": [5.25, 0.45, 1.33], "O63": [0.55, 3.44, 8.47], "O64": [4.39, 2.77, 0.71], "O65": [1.24, 6.07, 7.99], "O66": [1.91, 1.93, 0.27], "O67": [0.2, -0.36, 9.06], "O68": [4.63, 2.32, 11.52], "O69": [2.16, 1.4, 11.48], "O70": [-0.5, 0.79, 12.27], "O71": [8.54, 5.88, 6.47], "O72": [5.73, 7.0, 0.08], "O73": [8.07, 6.54, 11.33], "O74": [2.95, 8.22, 10.38], "O75": [3.34, 9.81, 3.1], "O76": [7.71, 7.84, 4.97], "O77": [8.01, 3.16, 5.9], "O78": [7.95, 3.98, 10.74], "O79": [5.28, 4.11, 6.17], "O80": [11.86, 4.17, 8.28], "O81": [4.6, 10.06, 7.61], "W82": [3.67, 4.66, 5.5], "W83": [8.65, 2.47, 11.57], "W84": [4.74, 2.51, 13.33], "W85": [8.14, 7.74, 6.88], "W86": [-2.12, 6.05, 13.2], "W87": [4.94, 8.34, 6.91], "W88": [11.49, 5.44, 9.33], "W89": [2.47, 1.43, 4.72], "W90": [1.18, 7.13, 6.41], "W91": [7.0, 0.33, 0.49], "W92": [0.9, 1.63, 12.73], "W93": [4.37, 6.98, 10.23], "W94": [9.6, 7.51, 11.92], "W95": [9.35, -0.67, 12.45], "W96": [2.31, 9.73, 11.35], "W97": [3.53, 1.15, 1.07], "W98": [1.75, 9.27, 3.33], "W99": [6.15, 7.06, 4.34], "W100": [7.21, 4.58, 6.31], "W101": [3.75, 1.37, 10.01], "W102": [1.88, 4.44, 8.73], "W103": [7.6, 5.56, 9.77], "W104": [1.95, 4.88, 12.42], "W105": [5.0, 8.32, -0.67], "W106": [-0.01, 9.82, 8.62], "W107": [1.42, 8.78, -0.11], "Nb108": [7.07, 0.12, 9.47]}}, "gap_in_hse06_ev": 3.59, "gap_in_r2scan_ev": 2.62, "levels": [{"charges": "0/−1", "above_valence_edge_in_hse06_ev": 1.78, "below_conduction_edge_in_hse06_ev": 1.81, "above_valence_edge_in_r2scan_ev": 1.07, "notes_on_hse06": ["Here the spin changes on the atoms beside the Nb, and hardly on the Nb itself."]}, {"charges": "−1/−2", "above_valence_edge_in_hse06_ev": 3.21, "below_conduction_edge_in_hse06_ev": 0.38, "above_valence_edge_in_r2scan_ev": 2.54, "notes_on_hse06": ["Here a carrier lies mainly on the film's atoms beyond the defect's first neighbours at charge −2, in a trap that the film has anyway or that the defect made."]}, {"charges": "−2/−3", "above_valence_edge_in_hse06_ev": 3.41, "below_conduction_edge_in_hse06_ev": 0.18, "above_valence_edge_in_r2scan_ev": 2.72, "notes_on_hse06": ["Here a carrier lies mainly on the film's atoms beyond the defect's first neighbours at charge −2 and −3, in a trap that the film has anyway or that the defect made."]}], "vertical_levels": [{"from_charge": "0", "to_charge": "−1", "above_valence_edge_in_hse06_ev": 3.82, "below_conduction_edge_in_hse06_ev": -0.23, "notes_on_hse06": ["Here it lies within the conduction band."]}, {"from_charge": "−1", "to_charge": "0", "above_valence_edge_in_hse06_ev": 0.08, "below_conduction_edge_in_hse06_ev": 3.51}], "states_in_hse06": [{"charge": "0", "unpaired_electrons": 1, "carriers": "on or beside the defect", "lowest_of_the_charges_tried_at_fermi_levels": "below 1.78 eV", "formation_energy_in_r2scan_ev": -0.12, "bonds_of_the_added_Nb": "O at 1.76, O at 1.89, O at 2.02, O at 2.09, O at 2.16, O at 2.18 Å", "atoms_with_most_spin": [{"atom": "O7", "spin": 0.9, "from_the_added_atom_angstrom": 1.9, "bonds": "Nb at 1.89 Å"}], "other_minima": [{"uncorrected_energy_over_this_in_hse06_ev": 0.18, "unpaired_electrons": 1}], "unpaired_electrons_tried_in_either_method": [1], "starts": {"HSE06": 3, "r²SCAN": 13}, "largest_force_ev_per_angstrom": 0.037, "relaxed_positions_of_atoms_that_moved_over_0.15_angstrom": {"O1": [7.83, -0.62, 10.62], "O2": [1.57, 8.14, 4.82], "O3": [3.07, 4.18, 7.17], "O4": [10.96, 7.73, 11.29], "O5": [4.0, 4.62, -1.06], "O7": [8.7, 0.26, 7.76], "O9": [2.13, 5.63, 5.45], "O10": [-0.3, 13.16, 4.48], "O11": [11.95, 4.48, -0.37], "O12": [3.66, 1.15, 6.12], "O14": [6.11, 3.63, 13.69], "O15": [7.76, 7.23, 8.77], "O16": [7.04, 5.58, 4.61], "O18": [1.63, 6.56, -0.77], "O19": [-0.41, 6.58, 5.91], "O23": [0.96, 3.11, 12.8], "O25": [-3.67, 7.11, 10.08], "O26": [6.26, 7.54, 2.74], "O27": [7.31, 4.72, 8.23], "O28": [2.97, 0.02, 9.15], "O31": [1.55, 4.62, 10.66], "O33": [3.31, 2.84, 9.33], "O35": [-1.16, 6.55, 11.51], "O39": [3.41, 3.29, 4.46], "O40": [10.17, 0.33, 13.68], "O41": [6.66, 9.26, 7.37], "O42": [3.23, 7.5, 6.96], "O46": [0.84, 8.64, 7.28], "O47": [8.11, 1.78, 9.43], "O49": [2.82, -0.18, 13.34], "O51": [8.6, 9.35, 11.31], "O52": [9.47, 8.81, 7.17], "O53": [10.01, 0.85, 11.05], "O54": [10.35, 3.45, 11.37], "O55": [4.99, 7.9, 8.96], "O56": [6.0, 6.88, 6.72], "O58": [5.55, 1.09, 9.22], "O59": [9.63, 8.36, 13.69], "O61": [8.05, 1.71, 12.31], "O63": [0.78, 3.22, 8.45], "O65": [1.27, 5.86, 7.95], "O66": [1.86, 1.85, 0.44], "O67": [0.37, -0.43, 8.75], "O68": [4.92, 2.31, 11.5], "O69": [2.49, 1.42, 11.39], "O70": [-0.07, 0.59, 12.18], "O71": [8.59, 6.2, 6.55], "O73": [8.04, 6.72, 11.35], "O75": [3.33, 9.6, 3.14], "O76": [7.62, 8.14, 5.11], "O77": [8.23, 3.45, 5.95], "O79": [5.46, 4.22, 6.17], "O81": [4.36, 10.02, 7.44], "W83": [8.85, 2.41, 10.94], "W84": [4.91, 2.53, 13.29], "W85": [8.03, 7.97, 7.0], "W86": [-2.21, 6.17, 13.18], "W87": [4.77, 8.32, 6.94], "W89": [2.65, 1.38, 4.78], "W90": [1.17, 6.92, 6.38], "W92": [1.32, 1.31, 12.78], "W94": [9.45, 7.78, 12.1], "W95": [9.29, -0.25, 12.38], "W99": [6.18, 7.21, 4.39], "W100": [7.33, 4.8, 6.36], "W101": [3.97, 1.31, 10.0], "W102": [2.03, 4.3, 8.73], "W103": [7.61, 5.72, 9.85], "W104": [2.02, 4.74, 12.41], "W106": [0.14, 9.83, 8.48], "Nb108": [7.33, -0.11, 9.02]}}, {"charge": "−1", "unpaired_electrons": 0, "lowest_of_the_charges_tried_at_fermi_levels": "above 1.78 eV and below 3.21 eV", "formation_energy_in_r2scan_ev": 0.95, "correction_included_in_hse06_ev": 0.06, "bonds_of_the_added_Nb": "O at 1.68, O at 1.90, O at 2.05, O at 2.13, O at 2.16, O at 2.38 Å", "unpaired_electrons_tried_in_either_method": [0], "starts": {"HSE06": 3, "r²SCAN": 10}, "largest_force_ev_per_angstrom": 0.013, "relaxed_positions_of_atoms_that_moved_over_0.15_angstrom": {"O1": [8.08, -0.53, 10.45], "O4": [10.96, 7.57, 11.02], "O5": [4.03, 4.64, -1.1], "O7": [8.11, 0.39, 7.41], "O11": [11.94, 4.59, -0.28], "O14": [6.14, 3.61, 13.65], "O15": [7.75, 7.17, 8.77], "O16": [6.97, 5.48, 4.61], "O22": [8.01, 1.02, 1.48], "O23": [0.97, 3.14, 12.86], "O25": [-3.72, 7.06, 10.09], "O27": [7.21, 4.68, 8.27], "O29": [3.27, 1.4, 2.84], "O31": [1.5, 4.66, 10.69], "O33": [3.21, 2.88, 9.34], "O35": [-1.16, 6.58, 11.55], "O39": [3.32, 3.3, 4.45], "O40": [10.11, 0.21, 13.45], "O41": [6.65, 9.16, 7.35], "O42": [3.2, 7.51, 6.95], "O43": [6.28, 10.38, 12.29], "O44": [9.82, 5.91, 12.89], "O47": [8.05, 1.92, 9.48], "O49": [2.85, -0.17, 13.35], "O50": [-1.16, 8.49, 9.09], "O51": [8.68, 9.3, 11.01], "O52": [9.44, 8.75, 7.19], "O53": [10.09, 0.96, 10.94], "O54": [10.33, 3.55, 11.45], "O55": [4.97, 7.87, 8.94], "O58": [5.44, 1.17, 9.11], "O59": [9.75, 8.51, 13.42], "O61": [8.05, 1.67, 12.28], "O63": [0.66, 3.29, 8.5], "O65": [1.22, 5.91, 7.96], "O66": [1.94, 1.87, 0.5], "O67": [0.33, -0.38, 8.71], "O68": [4.93, 2.34, 11.44], "O69": [2.49, 1.45, 11.44], "O70": [-0.05, 0.58, 12.28], "O71": [8.54, 6.11, 6.56], "O73": [7.99, 6.76, 11.35], "O76": [7.63, 8.04, 5.09], "O77": [8.13, 3.39, 5.99], "O78": [7.96, 4.12, 10.79], "O80": [11.78, 4.34, 8.33], "O81": [4.34, 10.01, 7.38], "W83": [8.88, 2.4, 10.96], "W84": [4.93, 2.54, 13.24], "W85": [7.99, 7.92, 7.03], "W86": [-2.23, 6.23, 13.22], "W87": [4.77, 8.32, 6.92], "W88": [11.43, 5.64, 9.35], "W90": [1.15, 6.96, 6.39], "W91": [7.12, 0.25, 0.29], "W92": [1.34, 1.32, 12.85], "W94": [9.49, 7.78, 11.91], "W95": [9.27, -0.35, 12.08], "W100": [7.26, 4.76, 6.39], "W101": [3.92, 1.35, 9.98], "W106": [0.08, 9.86, 8.49], "Nb108": [7.27, 0.05, 8.83]}}, {"charge": "−2", "unpaired_electrons": 1, "carriers": "some trapped elsewhere in the film", "lowest_of_the_charges_tried_at_fermi_levels": "above 3.21 eV and below 3.41 eV", "formation_energy_in_r2scan_ev": 3.49, "correction_included_in_hse06_ev": 0.07, "bonds_of_the_added_Nb": "O at 1.69, O at 1.91, O at 2.05, O at 2.15, O at 2.15, O at 2.33 Å", "atoms_with_most_spin": [{"atom": "W102", "spin": 0.62, "from_the_added_atom_angstrom": 6.8, "bonds": "O at 1.68, O at 1.94, O at 2.00, O at 2.01, O at 2.10, O at 2.11 Å"}], "unpaired_electrons_tried_in_either_method": [1], "starts": {"HSE06": 3, "r²SCAN": 11}, "largest_force_ev_per_angstrom": 0.023, "relaxed_positions_of_atoms_that_moved_over_0.15_angstrom": {"O1": [8.09, -0.53, 10.45], "O4": [10.97, 7.6, 11.07], "O5": [4.08, 4.66, -1.11], "O7": [8.09, 0.39, 7.39], "O9": [2.08, 5.7, 5.34], "O10": [-0.5, 13.17, 4.2], "O11": [11.94, 4.58, -0.3], "O14": [6.16, 3.57, 13.72], "O15": [7.73, 7.19, 8.76], "O16": [7.02, 5.53, 4.58], "O22": [8.02, 1.03, 1.46], "O23": [1.03, 3.13, 12.97], "O25": [-3.7, 7.11, 10.08], "O27": [7.25, 4.69, 8.25], "O29": [3.3, 1.4, 2.86], "O31": [1.5, 4.64, 10.78], "O33": [3.23, 2.84, 9.34], "O35": [-1.15, 6.6, 11.55], "O40": [10.09, 0.23, 13.47], "O41": [6.63, 9.17, 7.37], "O42": [3.2, 7.51, 6.92], "O43": [6.28, 10.38, 12.28], "O44": [9.82, 5.9, 12.89], "O47": [8.08, 1.91, 9.46], "O49": [2.85, -0.2, 13.37], "O51": [8.7, 9.32, 11.02], "O52": [9.42, 8.78, 7.14], "O53": [10.11, 0.98, 10.96], "O54": [10.35, 3.56, 11.43], "O55": [4.95, 7.85, 8.93], "O58": [5.48, 1.16, 9.13], "O59": [9.68, 8.49, 13.46], "O61": [8.05, 1.69, 12.27], "O63": [0.61, 3.31, 8.56], "O64": [4.4, 2.73, 0.55], "O65": [1.21, 5.91, 7.88], "O66": [1.94, 1.82, 0.54], "O67": [0.33, -0.41, 8.72], "O68": [4.96, 2.34, 11.45], "O69": [2.52, 1.46, 11.48], "O70": [-0.04, 0.62, 12.29], "O71": [8.53, 6.14, 6.55], "O73": [8.0, 6.77, 11.34], "O76": [7.59, 8.08, 5.08], "O77": [8.13, 3.41, 5.95], "O78": [7.98, 4.13, 10.77], "O79": [5.4, 4.22, 6.15], "O80": [11.77, 4.31, 8.33], "O81": [4.32, 10.01, 7.4], "W83": [8.87, 2.43, 10.95], "W84": [4.93, 2.53, 13.26], "W85": [7.98, 7.94, 6.98], "W86": [-2.22, 6.24, 13.21], "W87": [4.76, 8.32, 6.91], "W88": [11.45, 5.63, 9.34], "W90": [1.15, 6.95, 6.4], "W91": [7.13, 0.24, 0.27], "W92": [1.37, 1.32, 12.89], "W94": [9.47, 7.8, 11.92], "W95": [9.29, -0.33, 12.08], "W97": [3.66, 1.12, 1.13], "W100": [7.25, 4.77, 6.35], "W101": [3.96, 1.34, 10.01], "W102": [1.97, 4.27, 8.76], "W106": [0.12, 9.87, 8.48], "Nb108": [7.27, 0.02, 8.82]}}, {"charge": "−3", "unpaired_electrons": 2, "carriers": "some trapped elsewhere in the film", "lowest_of_the_charges_tried_at_fermi_levels": "above 3.41 eV", "formation_energy_in_r2scan_ev": 6.21, "correction_included_in_hse06_ev": 0.1, "bonds_of_the_added_Nb": "O at 1.69, O at 1.91, O at 2.06, O at 2.12, O at 2.14, O at 2.32 Å", "atoms_with_most_spin": [{"atom": "W102", "spin": 0.64, "from_the_added_atom_angstrom": 6.8, "bonds": "O at 1.68, O at 1.94, O at 2.00, O at 2.03, O at 2.09, O at 2.12 Å"}, {"atom": "W107", "spin": 0.47, "from_the_added_atom_angstrom": 8.6, "bonds": "O at 1.75, O at 1.87, O at 1.95, O at 2.00, O at 2.01, O at 2.05 Å"}, {"atom": "W105", "spin": 0.11, "from_the_added_atom_angstrom": 6.9, "bonds": "O at 1.67, O at 1.84, O at 1.88, O at 1.91, O at 2.12, O at 2.44 Å"}], "other_minima": [{"uncorrected_energy_over_this_in_hse06_ev": 0.32, "unpaired_electrons": 0}, {"uncorrected_energy_over_this_in_hse06_ev": 0.44, "unpaired_electrons": 0}, {"uncorrected_energy_over_this_in_hse06_ev": 0.47, "unpaired_electrons": 0}], "unpaired_electrons_tried_in_either_method": [0, 2], "starts": {"HSE06": 5, "r²SCAN": 19}, "largest_force_ev_per_angstrom": 0.028, "relaxed_positions_of_atoms_that_moved_over_0.15_angstrom": {"O1": [8.13, -0.51, 10.45], "O3": [3.06, 4.25, 7.14], "O4": [10.98, 7.68, 11.21], "O5": [4.16, 4.67, -1.19], "O6": [5.86, 0.82, 13.52], "O7": [8.08, 0.43, 7.37], "O10": [-0.54, 13.23, 4.08], "O11": [11.78, 4.53, -0.31], "O12": [3.24, 1.25, 6.21], "O14": [6.12, 3.47, 13.94], "O15": [7.77, 7.22, 8.72], "O16": [7.0, 5.59, 4.53], "O17": [4.94, 8.59, 5.1], "O22": [8.1, 1.0, 1.51], "O23": [1.11, 3.14, 13.08], "O25": [-3.67, 7.15, 10.07], "O26": [6.19, 7.57, 2.71], "O27": [7.28, 4.73, 8.19], "O29": [3.38, 1.39, 2.91], "O31": [1.57, 4.58, 10.82], "O32": [3.43, 8.32, 0.24], "O33": [3.25, 2.83, 9.36], "O35": [-1.15, 6.6, 11.57], "O36": [5.88, 9.65, 0.08], "O37": [1.57, 10.44, 0.52], "O40": [10.14, 0.28, 13.42], "O41": [6.63, 9.22, 7.35], "O42": [3.2, 7.56, 6.93], "O43": [6.33, 10.37, 12.31], "O44": [9.75, 5.93, 12.9], "O47": [8.07, 1.93, 9.46], "O49": [2.84, -0.26, 13.38], "O51": [8.69, 9.32, 11.05], "O52": [9.42, 8.84, 7.11], "O53": [10.12, 0.98, 10.93], "O54": [10.34, 3.61, 11.38], "O55": [4.95, 7.89, 8.93], "O58": [5.48, 1.16, 9.14], "O59": [9.58, 8.52, 13.53], "O61": [8.09, 1.75, 12.28], "O62": [5.4, 0.44, 1.27], "O63": [0.64, 3.33, 8.55], "O64": [4.35, 2.64, 0.42], "O65": [1.23, 5.94, 7.91], "O66": [1.97, 1.75, 0.63], "O67": [0.31, -0.43, 8.84], "O68": [4.98, 2.3, 11.46], "O69": [2.54, 1.46, 11.54], "O70": [0.01, 0.66, 12.39], "O71": [8.54, 6.2, 6.48], "O72": [5.84, 6.91, -0.02], "O73": [8.0, 6.79, 11.29], "O76": [7.57, 8.14, 5.06], "O77": [8.16, 3.46, 5.88], "O78": [7.97, 4.15, 10.71], "O79": [5.41, 4.26, 6.11], "O81": [4.33, 10.05, 7.4], "W83": [8.94, 2.41, 10.94], "W84": [4.96, 2.41, 13.33], "W85": [7.98, 7.98, 6.99], "W86": [-2.25, 6.28, 13.27], "W87": [4.76, 8.37, 6.91], "W90": [1.15, 6.98, 6.43], "W91": [7.16, 0.21, 0.36], "W92": [1.44, 1.31, 12.99], "W94": [9.46, 7.79, 12.0], "W95": [9.27, -0.35, 12.11], "W97": [3.64, 0.9, 1.2], "W99": [6.13, 7.22, 4.36], "W100": [7.27, 4.82, 6.31], "W101": [3.99, 1.36, 10.07], "W102": [2.01, 4.28, 8.77], "W104": [2.09, 4.72, 12.5], "W106": [0.15, 9.88, 8.54], "W107": [1.52, 8.54, -0.11], "Nb108": [7.3, 0.07, 8.82]}}]}